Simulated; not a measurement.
{"formula": "Pt6B", "space_group": "Fddd", "property": "electric field gradients and quadrupole couplings", "method": {"name": "r²SCAN", "program": "dft", "known_error": "These runs use's own PAW data, which differ from the ground state's."}, "notes": ["The gradients are for atoms at rest. Vzz is the tensor's principal value of largest size. A coupling is the size of eQVzz/h, for the isotope's tabulated quadrupole moment Q (Stone, IAEA, INDC(NDS)-0833, 2021). A site's number counts its element's sites in the structure's order.", "Spin–orbit coupling is left out, which can move the gradients at and beside Pt. In our tests it moved some heavy elements' by next to nothing, and Bi's in Bi₂Se₃ by over half."], "caution": "Some of these results are doubtful; see the notes after them.", "structure": {"origin_choice": 2, "cell": {"a": 5.541, "b": 7.47, "c": 19.519}, "sites": [["Pt", "16f", 0.125, 0.3977, 0.125], ["Pt", "32h", 0.1267, 0.376, 0.9609], ["B", "8a", 0.125, 0.125, 0.125]], "relaxed_in": "r²SCAN", "starting_structure": "a guess, made by putting other elements into another crystal's structure, and relaxing or resizing it with learned potentials"}, "values": {"sites": {"Pt1": {"Vzz_1e21_V_per_m2": 6.38, "asymmetry": 0.47, "Vzz_axis": "along b (towards a neighbouring B)"}, "Pt2": {"Vzz_1e21_V_per_m2": -5.89, "asymmetry": 0.24, "Vzz_axis": "at 64° to its shortest bond (to B)"}, "B": {"Vzz_1e21_V_per_m2": 0.68, "asymmetry": 0.66, "isotope": "11B", "quadrupole_coupling_size_MHz": 0.663, "highest_NQR_line_MHz": 0.354}}}, "ground_state": {"method": "r²SCAN", "program": "dft", "energy_above_hull_meV_per_atom": 28, "magnetic_order": "none"}, "notes_on_the_results": {"notes": ["By Löwdin's projections in the DFT code, Pt1's d orbitals hold 8.95 electrons, and dxy + dx²−y² − (dxz + dyz)/2 − dz² is +0.21, with z along the axis of Vzz; Pt2's d orbitals hold 8.94 electrons, and dxy + dx²−y² − (dxz + dyz)/2 − dz² is +0.03, with z along the axis of Vzz. These counts move charge from anions to cations, so they compare only between sites with like neighbours, and to about 0.03 electron. A positive imbalance makes Vzz more positive, but uneven p orbitals, which aren't counted, often outweigh it.", "The gradient at Pt1 and Pt2 is what is left of large parts that cancel.", "At B, a coarser mesh of k-points may change the gradient by up to a quarter, or by 0.04 × 10²¹ V/m² where it is small.", "We haven't compared a gradient at Pt1 and Pt2 with measurement, so the known error doesn't cover it.", "The remaining notes are on the crystal's structure and ground state.", "The crystal's relaxation moved far from the starting structure.", "Another structure of this formula, one from our own calculations in space group Cc, lies 20 meV per atom below the crystal."]}, "run_times": {"this_property": ["r²SCAN single point with electric field gradients (14 atoms, 1,125 k-points): 52 s on 4 vCPUs (Intel Xeon).", "r²SCAN single point with electric field gradients on a coarser k-mesh as a check (14 atoms, 448 k-points): 56 s on 4 vCPUs (Intel Xeon).", "r²SCAN single point (14 atoms, 448 k-points): 21 s on 16 vCPUs (AMD EPYC).", "Together these used 13 vCPU-minutes."]}}